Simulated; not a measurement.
{"formula": "CrSe2", "space_group": "P-3m1", "property": "magnetocrystalline anisotropy and orbital moments", "method": {"name": "r²SCAN with spin–orbit coupling, in the projected form, by second variation, summed by tetrahedra", "program": "dft", "known_error": "On 20 ferromagnetic metals in our tests, given their measured structures and orders, it had the measured easy direction for 16 and the anisotropy constant within a factor of two for 10, but another order can reverse its sign. r²SCAN has no unique form for spins that can tilt. On 60 random magnets with small cells, in the DFT code but with smearing, older PAW data and coarser k-meshes, the spin–orbit part in its multicollinear form, which we trust less, differed from the projected form's by a median of 21%, and had the other sign for 6. In the projected form, second variation came within 10% of self-consistent runs for 56 of the 58 of those that had both."}, "notes": ["These values belong to the calculated collinear order, which may well not be the real one, and another order would have others.", "The anisotropy is for 0 K, and includes the dipolar energy. We haven't tested the orbital moments against measurements.", "The remaining notes are on the crystal's structure and ground state.", "Without a U, r²SCAN+rVV10 can turn an insulating sulfide or selenide with moments into a metal, as r²SCAN did GaV₄S₈ in our tests, though most such metals had no gap in HSE06 either.", "r²SCAN+rVV10 can give a metal moments that are too large, or that the real one lacks, and can choose the wrong order.", "r²SCAN's large moments on Cr made several metals' volumes over 5% too large in our tests."], "values": {"anisotropy_constant_MJ_per_m3": -0.67, "anisotropy_energy_meV_per_magnetic_atom": -0.26, "easy_plane_at_right_angles_to": "c", "direction_is_clear_of_the_k_point_error": true, "field_that_turns_it_out_of_the_plane_T": 3.8, "spin_magnetisation_T": 0.44, "orbital_moments_μB": {"spins along c": {"Cr": -0.013, "Se": 0.005}, "spins along a": {"Cr": -0.009, "Se": 0.007}}}, "structure": {"cell": {"a": 3.516, "c": 5.675}, "sites": [["Cr", "1a", 0, 0, 0], ["Se", "2d", "1/3", "2/3", 0.2528]], "relaxed_in": "r²SCAN+rVV10", "starting_structure": "a calculated one from the Materials Project"}, "ground_state": {"method": "r²SCAN+rVV10", "program": "dft", "energy_above_hull_meV_per_atom": 43, "magnetic_order": "ferromagnetic"}, "notes_on_the_results": {"notes": ["Spin–orbit coupling is added to the collinear state by second variation. In r²SCAN the spin moments within atomic spheres are Cr 2.65, Se −0.21 μB.", "The spins lie in the plane at right angles to c. Along c they cost 0.256 meV per magnetic atom more, so K = −0.67 MJ/m³, to within about 0.20 from the k-points and how they are summed.", "In meV per magnetic atom, the energy along a less that along c is made of −0.215 from spin–orbit coupling in second variation with smearing, −0.001 from removing the smearing and −0.039 from the dipolar fields between the atoms (without a sample's shape). Half the change in each element's spin–orbit energy is Cr +0.044, Se −0.237. That splits what two elements cause together equally between them, and would add up to the first part if second order were exact.", "Orbital moments are means over a site's atoms, projected on orthogonalised (Löwdin) atomic orbitals, in second variation, and positive where parallel to the atom's spin.", "As a magnet it has no easy axis, and so no magnetic hardness.", "The dipolar part is summed over the spin density of the run without spin–orbit coupling. It leaves out each atom's field on itself, taking an atom to be all the points that lie nearest to it. With touching spheres as the atoms, it would be −0.038 meV per magnetic atom, in place of −0.039.", "In its projected form, r²SCAN sees the spin density only along the direction that is being tested, so a tilt of the spins away from that direction has no exchange field.", "The finest k-mesh has 20,412 points. The directions' energies are summed on it by tetrahedra, which have no smearing but converge more slowly with the k-mesh. The density, the spin and orbital moments and the elements' shares have a Gaussian smearing of 0.1 eV. The PAW data and the cutoff, of 528 eV, are the defaults of the DFT code."]}, "run_times": {"this_property": ["r²SCAN single point (3 atoms, 756 k-points, spin-polarised): 11 s on 4 vCPUs (Intel Xeon).", "NumPy and SciPy, dipolar sum over the spin density: 2 s on 4 vCPUs (Intel Xeon).", "r²SCAN single point with force-theorem magnetic anisotropy, continued from the converged state, 2 runs (3 atoms, 756 k-points, spin-polarised): 88 s (6,048-point k-mesh for the non-self-consistent bands) and 2.4 min (20,412-point k-mesh for the non-self-consistent bands) on 4 vCPUs (Intel Xeon).", "Together these used 16 vCPU-minutes."]}}